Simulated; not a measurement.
{"material": "amorphous La₀.₆Ca₀.₄O₁.₃ on Ge", "family": "amorphous insulators on silicon, germanium and other cubic channels", "design": {"channel": "Ge", "host": "La", "guest": "Ca", "share": 0.4, "nitrogen": 0}, "what": "one periodic stack of partly crystallised La₀.₆Ca₀.₄O₁.₃ and Ge(001), with two interfaces", "formula": "Ca20La30Ge88O81", "method": "A stack is periodic, with two abrupt interfaces on Ge(001), and has no native oxide, interlayer, hydrogen or fixed charge. The insulator has just enough extra anions to take the electrons of the faces' cut bonds. The insulator was melted and quenched between the faces by the learned potential PET-MAD, with every mass set to 25 u, under restraints that keep the channel whole, its back bonds free of anions, the anions apart and the film unpolarised. Then r²SCAN relaxed it for up to about eight steps at one k-point, with the channel's inner planes held, and lined up the two sides by the potentials at their atoms. The insulator's edges are medians over 6 cells of the glass alone, which PET-MAD quenched and r²SCAN relaxed. They are from PBE0 with 1/ε∞ of exact exchange, in one snapshot of PET-MAD's zero-point and 300 K vibrations. The channel's edges are HSE06's at r²SCAN's lattice, with the valence edge raised as spin–orbit coupling raises r²SCAN's. The code is our DFT code, but for the channel's lattice and spin–orbit shift and the glass's ε∞, which are VASP's.", "check_against_measurements": {"summary": "This method failed its check, against internal photoemission from one group on 12 channels and photoemission from seven groups on silicon. Between channels, a change in the insulator's conduction edge over the channel's valence edge was 0.68 eV off (root mean square), where 0.5 was allowed and predicting no change gives 0.70. A change of insulator was 0.69 eV off for electrons, against 0.64, and 0.87 for holes, against 0.92. Without silica, both were about twice as far off as predicting no change. Against internal photoemission, the conduction edges of insulators other than silica lay 0.5 eV too low on silicon, on average, and 0.5 eV too high on germanium. Barriers for holes were 0.7 eV too high on average, and Al₂O₃'s and HfO₂'s on silicon 0.9 to 2.3 eV too high. Nine of the alloy channels weren't compared, SiGe among them. The channel's gap, which the barrier for electrons subtracts, is unchecked, as are the density, the permittivity and the bonds.", "properties": {}}, "caveats": ["The potential feels no long-range field, and it sets where the ions near the interface end up, and so the interface's dipole. Melting eight pairs again in r²SCAN moved their mean barriers by up to 0.7 eV, and the standard errors leave that out.", "A stack has a gap if r²SCAN gives it over 0.3 eV at its one k-point. The others are averaged in, and the mean is unsound if they are the majority.", "By our own rule, a cell is partly crystallised if its cations' strongest Bragg peak is over half a perfect crystal's. Glassy ones have 0.15 to 0.4 of it, and some lie between.", "The hybrid's gaps of these glasses can miss those of real films by about 2 eV either way. Silica's is 9.9 eV against a measured 8.9 (Afanas'ev and Stesmans, 2000)."], "against_photoemission": "This very pair wasn't compared. In the check's Hf₂La₂O₇ on Ge, the insulator's conduction edge over the channel's valence edge is 0.71 eV above one group's measured value, and the barrier for holes is 0.65 eV below what follows from that group's gap of the insulator. This design may miss by another amount.", "this_stack": {"electron_barrier_ev": 2.334, "hole_barrier_ev": 2.031, "r2scan_gap_at_one_k_point_ev": 0.489}, "mean_of_all_stacks": {"electron_barrier_ev": 2.456, "hole_barrier_ev": 1.91, "percent_with_a_gap": 80.0}, "partly_crystallised": true, "strongest_bragg_peak_of_the_cations": 0.501, "mean_atom_of_the_channel_faces": {"bonds_to_insulator_anions": 2.0, "bonds_to_insulator_cations": 0.0, "bonds_along_the_face": 0.0, "share_with_under_four_bonds": 0.062}, "largest_force_left_ev_angstrom": 0.373, "quench_ps": 13.8, "structure_from_learned_potential": {"lattice_angstrom": [[11.361, 0.0, 0.0], [0.0, 11.361, 0.0], [0.0, 0.0, 33.937]], "sites_fractional": [["Ge", 0.9812, 0.9809, 0.4167], ["Ge", 0.288, 0.2723, 0.4223], ["Ge", 0.0199, 0.5146, 0.4214], ["Ge", 0.2233, 0.736, 0.4279], ["Ge", 0.5306, 0.0109, 0.416], ["Ge", 0.7331, 0.2301, 0.421], ["Ge", 0.4865, 0.4994, 0.4145], ["Ge", 0.7728, 0.76, 0.4308], ["Ge", 0.1354, 0.3755, 0.3801], ["Ge", 0.384, 0.1257, 0.3776], ["Ge", 0.1287, 0.872, 0.3783], ["Ge", 0.3625, 0.6337, 0.3781], ["Ge", 0.629, 0.3762, 0.3779], ["Ge", 0.8703, 0.1238, 0.3768], ["Ge", 0.6455, 0.8654, 0.3787], ["Ge", 0.8718, 0.6279, 0.3811], ["Ge", 0.0033, 0.2518, 0.3376], ["Ge", 0.2519, 0.0019, 0.3369], ["Ge", 0.0003, 0.7482, 0.3365], ["Ge", 0.2485, 0.5015, 0.3352], ["Ge", 0.503, 0.2524, 0.3353], ["Ge", 0.7505, 0.9989, 0.3342], ["Ge", 0.5013, 0.7534, 0.3374], ["Ge", 0.7538, 0.5022, 0.3367], ["Ge", 0.125, 0.125, 0.2929], ["Ge", 0.375, 0.375, 0.2929], ["Ge", 0.125, 0.625, 0.2929], ["Ge", 0.375, 0.875, 0.2929], ["Ge", 0.625, 0.125, 0.2929], ["Ge", 0.875, 0.375, 0.2929], ["Ge", 0.625, 0.625, 0.2929], ["Ge", 0.875, 0.875, 0.2929], ["Ge", 0.0, 0.0, 0.2511], ["Ge", 0.25, 0.25, 0.2511], ["Ge", 0.0, 0.5, 0.2511], ["Ge", 0.25, 0.75, 0.2511], ["Ge", 0.5, 0.0, 0.2511], ["Ge", 0.75, 0.25, 0.2511], ["Ge", 0.5, 0.5, 0.2511], ["Ge", 0.75, 0.75, 0.2511], ["Ge", 0.125, 0.375, 0.2092], ["Ge", 0.375, 0.125, 0.2092], ["Ge", 0.125, 0.875, 0.2092], ["Ge", 0.375, 0.625, 0.2092], ["Ge", 0.625, 0.375, 0.2092], ["Ge", 0.875, 0.125, 0.2092], ["Ge", 0.625, 0.875, 0.2092], ["Ge", 0.875, 0.625, 0.2092], ["Ge", 0.0, 0.25, 0.1674], ["Ge", 0.25, 0.0, 0.1674], ["Ge", 0.0, 0.75, 0.1674], ["Ge", 0.25, 0.5, 0.1674], ["Ge", 0.5, 0.25, 0.1674], ["Ge", 0.75, 0.0, 0.1674], ["Ge", 0.5, 0.75, 0.1674], ["Ge", 0.75, 0.5, 0.1674], ["Ge", 0.125, 0.125, 0.1255], ["Ge", 0.375, 0.375, 0.1255], ["Ge", 0.125, 0.625, 0.1255], ["Ge", 0.375, 0.875, 0.1255], ["Ge", 0.625, 0.125, 0.1255], ["Ge", 0.875, 0.375, 0.1255], ["Ge", 0.625, 0.625, 0.1255], ["Ge", 0.875, 0.875, 0.1255], ["Ge", 0.0045, 0.9968, 0.0823], ["Ge", 0.2488, 0.2527, 0.0819], ["Ge", 0.9898, 0.5093, 0.084], ["Ge", 0.2525, 0.7514, 0.0814], ["Ge", 0.5003, 0.999, 0.0828], ["Ge", 0.7538, 0.2474, 0.0829], ["Ge", 0.4958, 0.4999, 0.0818], ["Ge", 0.7466, 0.7532, 0.0822], ["Ge", 0.1121, 0.3825, 0.0444], ["Ge", 0.3844, 0.1312, 0.0405], ["Ge", 0.1429, 0.8879, 0.0382], ["Ge", 0.3695, 0.6219, 0.0369], ["Ge", 0.6288, 0.3763, 0.0423], ["Ge", 0.8749, 0.1158, 0.0407], ["Ge", 0.6077, 0.8603, 0.0392], ["Ge", 0.8726, 0.6364, 0.0387], ["Ge", 0.0131, 0.2376, 0.0022], ["Ge", 0.3007, 0.9916, 0.9931], ["Ge", 0.017, 0.7577, 0.9991], ["Ge", 0.2069, 0.5239, 1.0], ["Ge", 0.5279, 0.2403, 0.9982], ["Ge", 0.7249, 0.0024, 0.0016], ["Ge", 0.4916, 0.73, 0.9887], ["Ge", 0.7277, 0.5178, 0.9997], ["O", 0.0696, 0.1029, 0.7158], ["O", 0.1762, 0.099, 0.8115], ["O", 0.5944, 0.4874, 0.8611], ["La", 0.7197, 0.2918, 0.5314], ["La", 0.6191, 0.9614, 0.7288], ["Ca", 0.0452, 0.9501, 0.8285], ["La", 0.509, 0.5726, 0.7232], ["O", 0.102, 0.6393, 0.4408], ["O", 0.4021, 0.417, 0.5816], ["La", 0.4335, 0.4629, 0.5126], ["La", 0.6595, 0.6129, 0.9065], ["Ca", 0.7401, 0.4297, 0.8115], ["O", 0.9084, 0.3273, 0.7843], ["Ca", 0.005, 0.941, 0.6816], ["O", 0.9824, 0.0891, 0.6294], ["O", 0.9461, 0.2747, 0.9561], ["O", 0.0429, 0.4367, 0.6447], ["La", 0.2855, 0.7231, 0.5498], ["Ca", 0.0511, 0.8551, 0.4942], ["O", 0.0209, 0.4306, 0.8732], ["O", 0.8732, 0.4563, 0.559], ["O", 0.3561, 0.1879, 0.734], ["O", 0.2484, 0.5558, 0.5176], ["O", 0.6659, 0.8236, 0.8814], ["O", 0.6172, 0.4114, 0.7571], ["La", 0.385, 0.8319, 0.6737], ["O", 0.4234, 0.0192, 0.6456], ["O", 0.9152, 0.8056, 0.8346], ["O", 0.4129, 0.8942, 0.8652], ["O", 0.4871, 0.2935, 0.9513], ["O", 0.8978, 0.8619, 0.4396], ["O", 0.2082, 0.4521, 0.954], ["Ca", 0.9603, 0.2649, 0.5851], ["O", 0.3091, 0.6485, 0.6979], ["Ca", 0.4019, 0.1004, 0.4974], ["Ca", 0.533, 0.7705, 0.483], ["O", 0.9024, 0.0455, 0.8913], ["O", 0.102, 0.3345, 0.5462], ["La", 0.2084, 0.6984, 0.7549], ["La", 0.0461, 0.5332, 0.5283], ["O", 0.2252, 0.6328, 0.8671], ["O", 0.6379, 0.4673, 0.5234], ["Ca", 0.4309, 0.224, 0.5828], ["La", 0.07, 0.0266, 0.9322], ["O", 0.4203, 0.7583, 0.6113], ["Ca", 0.5028, 0.5601, 0.6133], ["O", 0.7812, 0.2791, 0.8661], ["O", 0.0419, 0.0344, 0.4606], ["O", 0.1419, 0.1793, 0.8932], ["La", 0.9726, 0.4827, 0.9344], ["La", 0.5432, 0.9346, 0.9203], ["Ca", 0.2858, 0.7802, 0.9041], ["O", 0.7886, 0.5404, 0.6892], ["O", 0.8199, 0.9587, 0.7148], ["O", 0.6135, 0.167, 0.6994], ["O", 0.483, 0.7217, 0.9355], ["La", 0.5481, 0.9026, 0.5838], ["O", 0.8728, 0.6288, 0.8999], ["O", 0.1617, 0.6112, 0.5907], ["O", 0.469, 0.6635, 0.5352], ["La", 0.7284, 0.0066, 0.8337], ["La", 0.2195, 0.0216, 0.6066], ["O", 0.2435, 0.7967, 0.475], ["O", 0.1626, 0.9257, 0.8836], ["La", 0.0095, 0.6108, 0.841], ["O", 0.6308, 0.1255, 0.9829], ["O", 0.5159, 0.2388, 0.526], ["O", 0.7545, 0.2778, 0.6099], ["La", 0.7752, 0.1208, 0.6503], ["O", 0.5787, 0.7604, 0.6976], ["Ca", 0.2108, 0.4092, 0.5984], ["O", 0.6249, 0.6244, 0.9821], ["La", 0.9786, 0.2438, 0.842], ["La", 0.0233, 0.2298, 0.4885], ["Ca", 0.4154, 0.2024, 0.6739], ["O", 0.7507, 0.9563, 0.9526], ["O", 0.1386, 0.1611, 0.985], ["O", 0.866, 0.5857, 0.7884], ["O", 0.6573, 0.8292, 0.5351], ["O", 0.3813, 0.0312, 0.5603], ["O", 0.9956, 0.4391, 0.4656], ["La", 0.2989, 0.08, 0.8613], ["La", 0.8786, 0.7853, 0.7675], ["O", 0.5126, 0.4471, 0.673], ["La", 0.9341, 0.4757, 0.7319], ["O", 0.4034, 0.6259, 0.7887], ["O", 0.1065, 0.9136, 0.5589], ["O", 0.7246, 0.9417, 0.6186], ["O", 0.8041, 0.2673, 0.4643], ["Ca", 0.8981, 0.1518, 0.7467], ["O", 0.9003, 0.1687, 0.5353], ["O", 0.61, 0.1009, 0.8882], ["O", 0.4722, 0.9505, 0.4592], ["O", 0.0294, 0.6568, 0.72], ["O", 0.2503, 0.2202, 0.6282], ["O", 0.3858, 0.8649, 0.9793], ["O", 0.697, 0.6199, 0.6073], ["O", 0.6777, 0.8446, 0.7838], ["O", 0.9902, 0.8326, 0.9551], ["Ca", 0.0674, 0.2421, 0.6696], ["O", 0.2498, 0.2138, 0.468], ["O", 0.306, 0.0494, 0.9435], ["O", 0.3918, 0.3869, 0.4376], ["O", 0.9393, 0.783, 0.6375], ["O", 0.1847, 0.8765, 0.6598], ["O", 0.0994, 0.6304, 0.9809], ["O", 0.8724, 0.2759, 0.6938], ["Ca", 0.6838, 0.3629, 0.6946], ["La", 0.4873, 0.803, 0.8087], ["La", 0.9116, 0.8871, 0.5804], ["Ca", 0.5283, 0.2336, 0.7597], ["Ca", 0.7484, 0.7288, 0.6595], ["La", 0.7786, 0.1748, 0.9237], ["O", 0.6022, 0.0753, 0.7868], ["Ca", 0.8587, 0.833, 0.9027], ["La", 0.2762, 0.2725, 0.935], ["O", 0.3653, 0.2903, 0.8708], ["O", 0.085, 0.8615, 0.7688], ["La", 0.7344, 0.6321, 0.5407], ["O", 0.3851, 0.8792, 0.7553], ["O", 0.9345, 0.7302, 0.5336], ["O", 0.7664, 0.4591, 0.9531], ["O", 0.6188, 0.1295, 0.4362], ["Ca", 0.8328, 0.468, 0.625], ["Ca", 0.5562, 0.3037, 0.8845], ["O", 0.1531, 0.5372, 0.7939], ["La", 0.3108, 0.496, 0.8333], ["La", 0.1007, 0.6563, 0.6521], ["O", 0.8967, 0.0696, 0.8068], ["O", 0.5246, 0.5861, 0.4546], ["La", 0.2294, 0.0403, 0.7498]]}, "structure_after_r2scan": {"lattice_angstrom": [[11.361, 0.0, 0.0], [0.0, 11.361, 0.0], [0.0, 0.0, 33.937]], "sites_fractional": [["Ge", 0.9819, 0.9741, 0.4181], ["Ge", 0.2874, 0.2703, 0.4224], ["Ge", 0.0207, 0.5126, 0.423], ["Ge", 0.2286, 0.732, 0.4271], ["Ge", 0.5308, 0.0097, 0.4168], ["Ge", 0.7361, 0.2263, 0.4194], ["Ge", 0.4837, 0.4973, 0.4158], ["Ge", 0.771, 0.756, 0.4344], ["Ge", 0.1326, 0.3734, 0.3794], ["Ge", 0.3839, 0.1248, 0.3768], ["Ge", 0.1294, 0.8697, 0.3781], ["Ge", 0.3654, 0.6307, 0.3767], ["Ge", 0.6293, 0.3765, 0.3785], ["Ge", 0.8733, 0.1186, 0.3762], ["Ge", 0.6449, 0.8606, 0.3785], ["Ge", 0.8715, 0.6263, 0.3807], ["Ge", 0.0022, 0.2496, 0.337], ["Ge", 0.2511, 0.0009, 0.3366], ["Ge", 0.9996, 0.7463, 0.337], ["Ge", 0.2475, 0.5001, 0.3353], ["Ge", 0.5035, 0.2533, 0.3357], ["Ge", 0.7484, 0.9965, 0.3347], ["Ge", 0.5012, 0.7532, 0.3367], ["Ge", 0.7533, 0.5015, 0.3365], ["Ge", 0.125, 0.125, 0.2929], ["Ge", 0.375, 0.375, 0.2929], ["Ge", 0.125, 0.625, 0.2929], ["Ge", 0.375, 0.875, 0.2929], ["Ge", 0.625, 0.125, 0.2929], ["Ge", 0.875, 0.375, 0.2929], ["Ge", 0.625, 0.625, 0.2929], ["Ge", 0.875, 0.875, 0.2929], ["Ge", 0.0, 0.0, 0.2511], ["Ge", 0.25, 0.25, 0.2511], ["Ge", 0.0, 0.5, 0.2511], ["Ge", 0.25, 0.75, 0.2511], ["Ge", 0.5, 0.0, 0.2511], ["Ge", 0.75, 0.25, 0.2511], ["Ge", 0.5, 0.5, 0.2511], ["Ge", 0.75, 0.75, 0.2511], ["Ge", 0.125, 0.375, 0.2092], ["Ge", 0.375, 0.125, 0.2092], ["Ge", 0.125, 0.875, 0.2092], ["Ge", 0.375, 0.625, 0.2092], ["Ge", 0.625, 0.375, 0.2092], ["Ge", 0.875, 0.125, 0.2092], ["Ge", 0.625, 0.875, 0.2092], ["Ge", 0.875, 0.625, 0.2092], ["Ge", 0.0, 0.25, 0.1674], ["Ge", 0.25, 0.0, 0.1674], ["Ge", 0.0, 0.75, 0.1674], ["Ge", 0.25, 0.5, 0.1674], ["Ge", 0.5, 0.25, 0.1674], ["Ge", 0.75, 0.0, 0.1674], ["Ge", 0.5, 0.75, 0.1674], ["Ge", 0.75, 0.5, 0.1674], ["Ge", 0.125, 0.125, 0.1255], ["Ge", 0.375, 0.375, 0.1255], ["Ge", 0.125, 0.625, 0.1255], ["Ge", 0.375, 0.875, 0.1255], ["Ge", 0.625, 0.125, 0.1255], ["Ge", 0.875, 0.375, 0.1255], ["Ge", 0.625, 0.625, 0.1255], ["Ge", 0.875, 0.875, 0.1255], ["Ge", 0.0047, 0.9975, 0.0826], ["Ge", 0.2466, 0.2548, 0.0829], ["Ge", 0.99, 0.5093, 0.0841], ["Ge", 0.2518, 0.7507, 0.0823], ["Ge", 0.4993, 0.0005, 0.0831], ["Ge", 0.753, 0.2485, 0.0835], ["Ge", 0.495, 0.5005, 0.0825], ["Ge", 0.7476, 0.7534, 0.0832], ["Ge", 0.111, 0.3817, 0.0445], ["Ge", 0.3797, 0.1353, 0.0416], ["Ge", 0.1417, 0.8852, 0.0389], ["Ge", 0.3672, 0.6215, 0.0378], ["Ge", 0.6276, 0.3775, 0.0431], ["Ge", 0.874, 0.1172, 0.0414], ["Ge", 0.6101, 0.8613, 0.0408], ["Ge", 0.8719, 0.6365, 0.0389], ["Ge", 0.0119, 0.2368, 0.0028], ["Ge", 0.2976, 0.9926, 0.9964], ["Ge", 0.0174, 0.7562, 0.9993], ["Ge", 0.205, 0.5221, 1.0], ["Ge", 0.5259, 0.2403, 0.9998], ["Ge", 0.7239, 0.0047, 0.003], ["Ge", 0.4913, 0.7351, 0.9928], ["Ge", 0.724, 0.5201, 0.0006], ["O", 0.0353, 0.1119, 0.7158], ["O", 0.1486, 0.1123, 0.8098], ["O", 0.5825, 0.4946, 0.864], ["La", 0.722, 0.2897, 0.5287], ["La", 0.6029, 0.9577, 0.7299], ["Ca", 0.0207, 0.9615, 0.8285], ["La", 0.492, 0.5708, 0.7265], ["O", 0.1064, 0.6373, 0.4381], ["O", 0.4167, 0.3997, 0.5845], ["La", 0.4379, 0.4559, 0.5151], ["La", 0.6489, 0.6202, 0.9079], ["Ca", 0.7186, 0.4393, 0.812], ["O", 0.8745, 0.3262, 0.7797], ["Ca", 0.9895, 0.9391, 0.6817], ["O", 0.9527, 0.0709, 0.6272], ["O", 0.943, 0.2731, 0.9573], ["O", 0.0159, 0.4535, 0.6648], ["La", 0.2708, 0.7049, 0.5574], ["Ca", 0.0598, 0.8455, 0.4978], ["O", 0.0022, 0.4297, 0.8718], ["O", 0.8726, 0.423, 0.5682], ["O", 0.3374, 0.1869, 0.7339], ["O", 0.2416, 0.5296, 0.5251], ["O", 0.6564, 0.8268, 0.8859], ["O", 0.5829, 0.4082, 0.7631], ["La", 0.3713, 0.8367, 0.6773], ["O", 0.4246, 0.0306, 0.6468], ["O", 0.8984, 0.8118, 0.8367], ["O", 0.3997, 0.9013, 0.8673], ["O", 0.4845, 0.2894, 0.9527], ["O", 0.8947, 0.858, 0.4396], ["O", 0.2105, 0.4501, 0.9544], ["Ca", 0.9566, 0.2354, 0.5834], ["O", 0.2878, 0.6533, 0.6998], ["Ca", 0.402, 0.1028, 0.4995], ["Ca", 0.503, 0.766, 0.4856], ["O", 0.8946, 0.0545, 0.8887], ["O", 0.0961, 0.31, 0.5458], ["La", 0.1932, 0.7082, 0.7579], ["La", 0.0331, 0.5177, 0.535], ["O", 0.2058, 0.642, 0.867], ["O", 0.6466, 0.4713, 0.5208], ["Ca", 0.4889, 0.2152, 0.5846], ["La", 0.0619, 0.0324, 0.9312], ["O", 0.3911, 0.7567, 0.6144], ["Ca", 0.4949, 0.5507, 0.6183], ["O", 0.7645, 0.2844, 0.8656], ["O", 0.0475, 0.022, 0.4616], ["O", 0.1404, 0.1834, 0.8945], ["La", 0.9652, 0.4808, 0.9335], ["La", 0.5289, 0.9405, 0.9228], ["Ca", 0.2659, 0.7913, 0.9021], ["O", 0.7644, 0.5375, 0.6955], ["O", 0.7997, 0.9476, 0.7139], ["O", 0.611, 0.1613, 0.7093], ["O", 0.4675, 0.7311, 0.9406], ["La", 0.5401, 0.8841, 0.5842], ["O", 0.8643, 0.6322, 0.9023], ["O", 0.148, 0.5798, 0.5956], ["O", 0.4602, 0.6565, 0.5408], ["La", 0.7073, 0.0018, 0.835], ["La", 0.2345, 0.0256, 0.6088], ["O", 0.2578, 0.7831, 0.4746], ["O", 0.147, 0.934, 0.8807], ["La", 0.9932, 0.6175, 0.8419], ["O", 0.6285, 0.1262, 0.9854], ["O", 0.5176, 0.2463, 0.5218], ["O", 0.6875, 0.2355, 0.6002], ["La", 0.7457, 0.1084, 0.6478], ["O", 0.5628, 0.7579, 0.6989], ["Ca", 0.2246, 0.3874, 0.5912], ["O", 0.6214, 0.6284, 0.9836], ["La", 0.9557, 0.2481, 0.8371], ["La", 0.0242, 0.2222, 0.4873], ["Ca", 0.3953, 0.2215, 0.6748], ["O", 0.7541, 0.9641, 0.9541], ["O", 0.1371, 0.1596, 0.9857], ["O", 0.8503, 0.5898, 0.7912], ["O", 0.6423, 0.8188, 0.5321], ["O", 0.3991, 0.0325, 0.5616], ["O", 0.9965, 0.4408, 0.4674], ["La", 0.283, 0.0876, 0.8562], ["La", 0.8643, 0.7894, 0.7679], ["O", 0.4943, 0.4349, 0.6772], ["La", 0.9259, 0.4848, 0.7331], ["O", 0.3877, 0.6311, 0.7904], ["O", 0.1194, 0.8957, 0.5613], ["O", 0.716, 0.9151, 0.6188], ["O", 0.8106, 0.267, 0.4613], ["Ca", 0.8598, 0.1523, 0.7424], ["O", 0.8978, 0.1541, 0.5315], ["O", 0.6021, 0.1032, 0.8907], ["O", 0.4702, 0.9531, 0.4596], ["O", 0.0088, 0.6728, 0.7232], ["O", 0.2213, 0.2208, 0.6321], ["O", 0.4178, 0.892, 0.9911], ["O", 0.6868, 0.6112, 0.6109], ["O", 0.6616, 0.841, 0.7851], ["O", 0.9926, 0.8325, 0.9556], ["Ca", 0.044, 0.2452, 0.6696], ["O", 0.2477, 0.2087, 0.467], ["O", 0.2928, 0.0309, 0.9452], ["O", 0.3891, 0.3843, 0.4372], ["O", 0.939, 0.7778, 0.6398], ["O", 0.1836, 0.9146, 0.6677], ["O", 0.0985, 0.6283, 0.9813], ["O", 0.8393, 0.2723, 0.6804], ["Ca", 0.665, 0.3581, 0.7034], ["La", 0.4674, 0.8176, 0.8085], ["La", 0.9174, 0.8833, 0.5844], ["Ca", 0.5019, 0.2224, 0.7652], ["Ca", 0.74, 0.7305, 0.6618], ["La", 0.7711, 0.1785, 0.9235], ["O", 0.5499, 0.0523, 0.7937], ["Ca", 0.8519, 0.8363, 0.9043], ["La", 0.2742, 0.2682, 0.9357], ["O", 0.3581, 0.2905, 0.8703], ["O", 0.0691, 0.8702, 0.771], ["La", 0.7272, 0.6346, 0.5444], ["O", 0.3534, 0.8766, 0.7548], ["O", 0.9363, 0.7172, 0.5348], ["O", 0.7606, 0.4592, 0.9545], ["O", 0.6233, 0.126, 0.4347], ["Ca", 0.8201, 0.4545, 0.6332], ["Ca", 0.5486, 0.3067, 0.8843], ["O", 0.1359, 0.5358, 0.7944], ["La", 0.2934, 0.5006, 0.8342], ["La", 0.0956, 0.6414, 0.6573], ["O", 0.8653, 0.0714, 0.8029], ["O", 0.5137, 0.5855, 0.4559], ["La", 0.2001, 0.0453, 0.7465]]}, "definitions": "The barrier for holes is the channel's valence edge less the insulator's, and that for electrons is the insulator's conduction edge less the channel's. By our own rule, the glass's valence edge passes over one filled level for every 20 anions, which in oxides usually puts it 0.2 to 0.7 eV under the highest, and with nitrogen can put it further. Its conduction edge passes over up to as many empty levels that are spread over fewer than ten atoms.", "run_times": ["r²SCAN and HSE06 on the channel's crystal in our DFT code (8 atoms): 44 s on 16 vCPUs (Intel Xeon).", "melt, quench and vibrations of the glass with PET-MAD, 6 runs (99 atoms): 762 to 4,415 s each on 4 vCPUs (AMD EPYC, Intel Xeon).", "r²SCAN relaxation of the glass in our DFT code, 6 runs (99 atoms): 246 to 858 s each on 16 vCPUs (AMD EPYC, Intel Xeon).", "levels of the glass in our DFT code, once with HSE06 and twice with dielectric-dependent PBE0, 6 runs (99 atoms): 327 to 1,084 s each on 16 vCPUs (AMD EPYC, Intel Xeon).", "melt and quench of the insulator on the channel with PET-MAD, 10 runs (219 atoms): 725 to 1,985 s each on 16 vCPUs (AMD EPYC, Intel Xeon).", "r²SCAN relaxation of the stack in our DFT code, 10 runs (219 atoms): 311 to 862 s each on 16 vCPUs (AMD EPYC, Intel Xeon)."]}